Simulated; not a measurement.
{"formula": "MgZn7Se8", "space_group": "F-43m", "property": "point defect", "of": {"defect": "Ce on Zn's site", "site": ["Zn", "4b", 0.5, 0.5, 0.5]}, "method": {"name": "HSE06 supercell at one k-point, with the atoms relaxed from where r²SCAN left them after a search in PBEsol, and corrected for its size, with r²SCAN's changes of energy in a larger supercell of 128 atoms", "program": "VASP 6.6.1, with our DFT code for the band gap and the permittivities, and pydefect 0.10.1 for the correction", "known_error": "Levels of a 4f shell weren't checked against measurement, but in r²SCAN Eu's lay 1.1 and 2.9 eV nearer the valence band, in two crystals, than an empirical model of spectra puts them; those tests had no larger supercell and no relaxation in the hybrid."}, "notes": ["Only the nearest neighbours are listed, so longer bonds may be left out. An element's sites are numbered in the order in which the structure lists them.", "The remaining notes are on the crystal's structure and ground state.", "The gap in r²SCAN is typically 20 to 30% too narrow, by our tests."], "caution": "Some of these results are doubtful; see the notes after them.", "structure": {"cell": {"a": 11.402}, "sites": [["Mg", "4a", 0, 0, 0], ["Zn", "4b", 0.5, 0.5, 0.5], ["Zn", "24g", 0, 0.25, 0.25], ["Se", "16e", 0.128, 0.128, 0.128], ["Se", "16e", 0.6251, 0.6251, 0.6251]], "relaxed_in": "r²SCAN", "starting_structure": "an ordered model of a disordered alloy, made by putting other elements into a structure from the Materials Project or the Crystallography Open Database and relaxing it with the learned potential PET-OMat"}, "values": {"host_band_gap_eV": 2.49, "stable_charges": [1, 0], "further_charges_may_be_stable": true, "transition_levels": [{"charges": "+1/0", "above_valence_band_eV": null, "below_conduction_band_eV": null}]}, "ground_state": {"method": "r²SCAN", "program": "our DFT code", "energy_above_hull_meV_per_atom": 9, "magnetic_order": "none"}, "notes_on_the_results": {"notes": ["Charges from +2 to −2 were calculated, in a supercell of 64 atoms whose images lie 11.4 Å apart. There, at one mean-value k-point, away from Γ, VASP relaxed 35 defect structures with PBEsol, and then, with r²SCAN, the best at each charge that the defect held. A relaxation stops, often at its first step in the second functional, once it is predicted to gain under 4 meV more in the first or 8 meV in the second, and that gain is counted. One that runs out of steps may have up to 50 meV left. The size correction (after Kumagai and Oba) uses a static permittivity of 9.1. Each of two sites of Zn had its own search through the charges. The numbers here are for the site Zn1, on which the defect costs least in PBEsol at a charge of +2.", "VASP then relaxed the perfect cell and five of the defect's structures in HSE06, on the same lattice. The perfect cell's atoms hardly moved. The valence-band top is the perfect cell's highest level, moved by r²SCAN's step from its k-point to the true top, and the gap of 2.5 eV is HSE06's by our DFT code.", "With r²SCAN, VASP also relaxed the states that are stable or nearly so in a larger supercell, of 128 atoms whose images lie 16.1 Å apart, and corrected them likewise. That changed their energies by +0.06 eV at +2 and +0.03 eV at +1. HSE06 wasn't run in that cell, and its energies at those charges are given the same changes.", "As the Fermi level rises through the gap, the defect's charge goes from +1 to 0. (+1/0) isn't settled: at a charge of 0, a further electron may well be held like the one before it, but this method can't show by how much. It isn't known whether the defect can turn negative.", "Counting from the valence-band top, the study from r²SCAN's energies, in the same gap, has (+1/0) not settled.", "At a charge of +1, with one unpaired electron and 97% of the atoms' spin on one Ce, it has 4 Se at 2.79 Å, where Zn had 4 Se at 2.47 Å.", "At a charge of 0 and −2 the run of a structure that isn't among the stable ones in r²SCAN didn't finish soundly, and is left out.", "The defect's own relaxation in HSE06 gained 0.09 eV at +2, 0.02 eV at +1 and 0.01 eV at 0.", "Where Ce has a partly filled d or f shell, its levels are less sure, since its starting structures and spins are r²SCAN's, and a hybrid too can misplace such a shell. Spin–orbit coupling is left out, though it is strong in the f shell of Ce.", "The levels on the other site are only for information, and are from r²SCAN's energies in the first supercell, counted from HSE06's valence-band top. On Zn2 it costs 0.11 eV more in mid-gap, and has (+1/0) not settled. So a lower state on another site may have been missed.", "These further numbers aren't settled. By HSE06's own states, at +2, +1 and 0, (+1/0) lies 0.45 eV inside the conduction band. The energy of so spread an electron depends on the cell. At its one k-point, the perfect crystal's lowest empty level lies 0.87 eV above the conduction-band bottom, and the electron gains up to 0.09 eV by exchange with itself.", "HSE06 often makes so wide a gap too narrow, by a few tenths of an eV or, in the widest, by over 2 eV, so levels may lie further from one edge or both than is given, and one just inside the true gap may be missed."]}, "run_times": {"this_property": ["Our DFT code, r²SCAN single point (16 atoms, 3×3×3 k-mesh): 11 s on 4 vCPUs (AMD EPYC).", "Our DFT code, HSE06 single point with band energies (16 atoms, 3×3×3 k-mesh, bands at 1 k-point): 47 s on 16 vCPUs (AMD EPYC).", "Our DFT code, r²SCAN single point with band energies (16 atoms, 4×4×4 k-mesh, bands at 4 k-points): 15 s on 4 vCPUs (AMD EPYC).", "Our DFT code, r²SCAN DFPT Γ-point phonons, permittivity and Born charges with their ground state (16 atoms, 4×4×4 k-mesh, further k-points of its own for the field's response): 81 s on 16 vCPUs (AMD EPYC).", "pydefect, finite-size charge corrections, 35 runs: 2 to 3 s each on 4 vCPUs, summing to 84 s.", "Its runs, timed or not, include those on the perfect crystal, and the semilocal search for the defect's structures."]}}